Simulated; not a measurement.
{"formula": "Sr5Ag2O8", "space_group": "I4/mmm", "property": "Bader charges", "method": {"name": "r²SCAN, with Bader's analysis of the density", "program": "our DFT code", "known_error": "In our tests on over 100 crystals, our DFT code's and VASP's mean charges of an element differed by 0.01 e in the median, and by about 0.3 e at most, in perchlorates, where our DFT code's match a calculation with all the electrons."}, "notes": ["A Bader charge is not an oxidation state: in a salt it's usually smaller, and in an alloy it also counts how the atoms share the space.", "Our own script averages the atoms' charges, and gives any maximum of the density on a bond between two like atoms of a non-metal or metalloid to those atoms.", "The remaining notes are on the crystal's structure and ground state.", "In our tests on oxides and fluorides of Cu or Ag that is beyond divalent, the gap in r²SCAN was typically 45 to 65% narrower than HSE06's, which may itself be too wide."], "structure": {"cell": {"a": 8.317, "c": 6.498}, "sites": [["Ag", "4d", 0, 0.5, 0.25], ["Sr", "2a", 0, 0, 0], ["Sr", "8h", 0.2772, 0.2772, 0], ["O", "16n", 0, 0.2573, 0.238]], "relaxed_in": "r²SCAN", "starting_structure": "a calculated one, made by putting other elements into a structure from the Materials Project or the Crystallography Open Database and relaxing it with the learned potential PET-OMat"}, "values": {"mean_charges_e": {"Ag": 0.99, "Sr": 1.59, "O": -1.24}, "mean_basin_volumes_Å3": {"Ag": 15.1, "Sr": 16.1, "O": 14.3}}, "ground_state": {"method": "r²SCAN", "program": "our DFT code", "energy_above_hull_meV_per_atom": 0, "magnetic_order": "none"}, "run_times": {"this_property": ["Our DFT code, r²SCAN single point with Bader charges (15 atoms, 192 k-points): 16 s on 4 vCPUs (AMD EPYC)."]}}